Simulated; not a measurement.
{"formula": "YScSb2", "space_group": "P4/mmm", "property": "relaxed structure and formation energy", "method": {"name": "r²SCAN+rVV10", "program": "dft"}, "notes": ["A learned potential took the relaxation's first steps, and DFT finished it. No distortion of lower symmetry was looked for, except any that an order of spins or orbitals brings, so the crystal may be unstable against one.", "The values with spin–orbit coupling rest on a further run, with no atom moved. All the others leave it out.", "The hull is built from a list of measured and predicted phases of these elements, in the same method. Most of those were relaxed by a learned potential and then loosely by DFT, which in a few left the potential's cell as it was.", "In our tests the cohesive energies of 22 transition metals missed by 0.4 eV per atom on average, and a compound carries its elements' errors in proportion.", "The states at the Fermi level are averaged over about 0.1 eV.", "A label such as Sb1 counts that element's sites, in the structure's order.", "The formation energy is relative to hcp Y (ferromagnetic in r²SCAN+rVV10, unlike the real metal; the moments lower that metal by about 40 meV per Y atom), hcp Sc (ferromagnetic in r²SCAN+rVV10, unlike the real metal; the moments lower that metal by about 40 meV per Sc atom) and rhombohedral Sb."], "caution": "Some of these results are doubtful; see the notes after them.", "values": {"formation_energy_eV_per_atom": -1.229, "energy_above_hull_meV_per_atom": 39, "cohesive_energy_eV_per_atom": 4.77, "band_gap_eV": 0.0, "states_at_fermi_level_per_eV_per_atom": 0.13, "unenhanced_sommerfeld_coefficient_mJ_per_K2_per_mol_of_atoms": 0.3, "density_g_per_cm3": 5.7, "volume_Å3_per_atom": 27.5, "magnetic_order": "none", "formation_energy_with_spin_orbit_eV_per_atom": -1.231, "band_gap_with_spin_orbit_eV": 0.0, "states_at_fermi_level_with_spin_orbit_per_eV_per_atom": 0.13, "dimensions_of_bonding": 3, "is_polar": false, "nearest_neighbours_Å": {"Sc–Sb": 3.02, "Y–Sb": 3.02}, "neighbours": {"Y": "6 Sb at 3.02 Å [octahedron]", "Sc": "6 Sb at 3.02 Å [octahedron]", "Sb1": "2 Y at 3.02 Å and 4 Sc at 3.02 Å", "Sb2": "2 Sc at 3.02 Å and 4 Y at 3.02 Å"}, "lowest_mixture_of_other_formulas": [{"formula": "ScSb", "space_group": "Fm-3m", "share_of_atoms": 0.5, "formation_energy_eV_per_atom": -1.13, "structure_is_from": "the Materials Project"}, {"formula": "YSb", "space_group": "Fm-3m", "share_of_atoms": 0.5, "formation_energy_eV_per_atom": -1.405, "structure_is_from": "the Materials Project"}], "energy_above_that_mixture_meV_per_atom": 39}, "structure": {"cell": {"a": 4.269, "c": 6.035}, "sites": [["Y", "1a", 0, 0, 0], ["Sc", "1d", 0.5, 0.5, 0.5], ["Sb", "1b", 0, 0, 0.5], ["Sb", "1c", 0.5, 0.5, 0]], "relaxed_in": "r²SCAN+rVV10", "before_relaxation": {"source": "a calculated one from the Alexandria database", "space_group": "P4/mmm", "cell": {"a": 4.288, "c": 6.062}, "sites": [["Y", "1a", 0, 0, 0], ["Sc", "1d", 0.5, 0.5, 0.5], ["Sb", "1b", 0, 0, 0.5], ["Sb", "1c", 0.5, 0.5, 0]]}}, "notes_on_the_results": {"notes": ["Another structure of this formula, one from Alexandria in space group R-3m, lies 29 meV per atom below the crystal. That structure has a formation energy of −1.258 eV per atom and 27.4 Å³ per atom, and is listed with 4 atoms in its primitive cell. On its own mesh of k-points, that structure's gap is zero in r²SCAN+rVV10.", "No lower state came from starting with parallel spins.", "Its electrons could fill whole bands, but these overlap the next by at least 1.15 eV."], "on_the_method": {"known_error": "On compounds with a large volume per atom in our tests, it missed measured formation enthalpies by 0.06 eV per atom and volumes by 1.7% on average. Its competing phases and elements may have used any of our builds. Put on one zero, their energies agreed within 0.13 meV per atom in nine of ten, but about one magnetic run in fifty ended in another state."}}, "run_times": {"relaxation_and_ground_state": ["The learned potential PET-MAD, first guess at the structure, which DFT may not use (4 atoms): 11 s on 4 vCPUs (AMD EPYC).", "r²SCAN+rVV10 single point, 4 runs (4 atoms): from 5 s (256 k-points, light settings) to 12 s (256 k-points, spin-polarised, light settings) on 4 vCPUs (Intel Xeon), summing to 36 s.", "r²SCAN+rVV10 relaxation (4 atoms, 360 k-points, 4 steps): 13 s on 4 vCPUs (Intel Xeon).", "r²SCAN+rVV10 relaxation (4 atoms, 1,936 k-points, 3 steps): 9 s on 16 vCPUs (Intel Xeon).", "r²SCAN+rVV10 single point with band energies (4 atoms, 392 k-points, bands at 193 k-points): 13 s on 4 vCPUs (Intel Xeon).", "r²SCAN+rVV10 single point with density of states (4 atoms, 1,372 k-points): 20 s on 4 vCPUs (Intel Xeon).", "r²SCAN+rVV10+SOC single point with density of states (4 atoms, 1,372 k-points): 16 s on 16 vCPUs (AMD EPYC).", "Together these used 13 vCPU-minutes."]}}